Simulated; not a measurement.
{"formula": "GaAlAs2", "space_group": "P-4m2", "property": "a dopant's or impurity's charge states, levels and formation energy", "of": {"defect": "In on Al's site"}, "series": ["Guests on Al's site in GaAlAs2 (P-4m2)", "In on Al's site in different crystals"], "results": {"r²SCAN": {"method": {"name": "r²SCAN supercell at one k-point, searched from several starting structures in PBEsol, corrected for its size, and set against HSE06's band edges, with the energies of the states that are stable or nearly so from a larger supercell of 96 atoms at four k-points", "program": "VASP 6.6.1 for the supercells and the alignment of the band edges, and our DFT code for the host's permittivities, gap in HSE06 and competing phases, with our own scripts for the search, the relaxations and the size correction", "known_error": "As it's run here, against 16 measured levels of s and p elements on a site (12 in Si or Ge), this method was 0.09 eV off on average, or 7% of the gap (34% at worst), where guessing mid-gap is 31% off. That passed our mark. It gave no value for 2 more. The tests of the method as it's run here weren't blind: the calculation, and our rules for which values count, were refined after results on those cases had been seen, though nothing was fitted to them. Formation energies were checked only for 8 interstitial 3d metals in Si, and were 0.43 eV (16%) from measured ones on average, and mostly too low.", "formation_energies": "They are VASP's, all raised by 0.01 eV, which is our DFT code's difference from it on single points at a charge of 0, each with its own elements. That is because VASP's PAW files here are lighter."}, "values": {"host_band_gap_in_HSE06_eV": 1.85, "stable_charges": [0], "transition_levels": [], "formation_energy_with_fermi_level_at_valence_band_top_eV": {"0": 0.15}, "formation_energy_with_fermi_level_in_mid_gap_eV": 0.15, "growth_for_these_energies": {"favours_the_defect": "most", "chemical_potentials_from_elements_at_0_K_eV": {"In": -0.78, "Al": -1.25}, "in_equilibrium_with": ["solid InAs from the Materials Project", "solid AlAs from the Materials Project"]}}, "bader_charges": {"method": "Bader's partition of r²SCAN's density in our DFT code, on VASP's structures and spins, in units of e. They are usually much smaller than formal charges.", "by_the_cell's_charge": {"0": {"guest": 0.83, "atom_that_it_replaces": 2.11, "nearest_neighbours": [{"element": "As", "count": 4, "mean_charge": -1.14, "in_the_perfect_crystal": -1.45}]}}}, "second_code": {"method": "Our DFT code repeated the stable states in r²SCAN as single points on VASP's structures and spins, with its own PAW files and its own energies of the elements. It then searched each for a lower electronic state, with the spin free and the atoms held. The structures, the band edges, any change in a larger supercell and any hydrogen-like estimate are taken from the first calculation, so those aren't checked.", "formation_energy_from_the_elements_in_mid_gap": {"VASP_eV": 0.61, "dft_eV": 0.62, "difference_as_percent": 1.5}, "search_by_charge": {"0": "It found no state more than 0.05 eV lower."}}}, "HSE06": {"method": {"name": "HSE06 supercell at one k-point, with the atoms relaxed from where r²SCAN left them after a search in PBEsol, and corrected for its size, with r²SCAN's changes of energy in a larger supercell of 96 atoms at four k-points", "program": "Our DFT code, after the semilocal runs in VASP 6.6.1, with our own scripts for the search, the relaxations and the size correction", "known_error": "As it's run here, against 18 measured levels of s and p elements on a site (13 in Si or Ge), this method was 0.08 eV off on average, or 9% of the gap (36% at worst), and mostly too high, where guessing mid-gap is 32% off. That passed our mark. The tests of the method as it's run here weren't blind: the calculation, and our rules for which values count, were refined after results on those cases had been seen, though nothing was fitted to them."}, "values": {"host_band_gap_eV": 1.85, "stable_charges": [0], "transition_levels": []}}, "DD-RSH-CAM": {"method": {"name": "DD-RSH-CAM supercell at one k-point, with the atoms relaxed from where r²SCAN left them after a search in PBEsol, and corrected for its size, with r²SCAN's changes of energy in a larger supercell of 96 atoms at four k-points", "program": "Our DFT code, after the semilocal runs in VASP 6.6.1, with our own scripts for the search, the relaxations and the size correction", "known_error": "As it's run here, against 16 measured levels of s and p elements on a site (13 in Si or Ge), this method was 0.10 eV off on average, or 10% of the gap (42% at worst), and mostly too high, where guessing mid-gap is 31% off. That passed our mark. It gave no value for 2 more. The tests of the method as it's run here weren't blind: the calculation, and our rules for which values count, were refined after results on those cases had been seen, though nothing was fitted to them."}, "values": {"host_band_gap_eV": 2.01, "stable_charges": [0], "transition_levels": []}}}, "agreement": "The functionals r²SCAN, HSE06 and DD-RSH-CAM agree that this defect stays neutral, with no donor or acceptor level. These results aren't independent: the hybrids start from r²SCAN's structures and spins, or from each other's, and try no other charge, and r²SCAN takes HSE06's band edges.", "formation_energy_from_the_elements_in_mid_gap": {"about": "The guest comes from its element at 0 K, and any atom that it replaces returns to its own, so no compound limits their chemical potentials. The Fermi level is in the middle of HSE06's gap, and each method has its own lowest charge there. The elements have r²SCAN's structures and magnetic orders in each method, but for weak moments and moves worth under 0.05 eV, and any change that r²SCAN found in a larger supercell is added in each. Unless it's noted otherwise, the r²SCAN and rev-vdW-DF2 values are VASP's, shifted by our DFT code's difference from it on single points in r²SCAN. The HSE06 value comes from the same code and supercells as its levels, with no dispersion forces. The rev-vdW-DF2 value comes from single points in VASP on r²SCAN's structures and spins, at each charge within 0.5 eV of the lowest in r²SCAN. HSE06's and rev-vdW-DF2's formation energies haven't been checked against measurements.", "r²SCAN": {"program": "VASP, shifted towards our DFT code", "charge": 0, "energy_eV": 0.62}, "HSE06": {"program": "our DFT code", "charge": 0, "energy_eV": 0.7, "by_charge_with_fermi_level_at_valence_band_top_eV": {"0": 0.7}}, "rev-vdW-DF2": {"program": "VASP, shifted towards our DFT code", "charge": 0, "energy_eV": 0.84}, "agreement": {"on_the_sign": "they agree", "spread_eV": 0.22, "spread_as_percent_of_the_mean_size": 31}}, "explaining_quantities": {"about": "These are for the first supercell, and the charges that came out stable, except those whose energy is only an estimate. Each functional relaxes from the last one's structure, and stops once it's predicted to gain under 8 meV more (16 in r²SCAN, after its first step), so distances may be a few hundredths of an Å off its own minimum, or still the last one's. One k-point can split bonds that should be equal, by as much as 6% for a soft centre in a narrow gap, and so a splitting of that size doesn't show a real distortion. A guest's move off its site may be false too. Orbitals are Kohn–Sham ones at the supercell's one k-point, which misses the band edges, and count from that functional's own valence-band top with no correction for the cell's charge, so they aren't transition levels. The nearest atoms needn't all be bonded.", "host_band_edges_on_r²SCAN's_structure_with_the_mean_potentials_aligned": {"r²SCAN": {"valence_band_top_eV": 0.0, "conduction_band_bottom_eV": 1.45}, "HSE06": {"valence_band_top_eV": -0.2, "conduction_band_bottom_eV": 1.65}}, "host_static_permittivity_in_r²SCAN_principal_values": [11.8, 11.8, 11.8], "r²SCAN": {"moments_and_shares": "within VASP's atomic spheres", "nearest_atoms_of_the_replaced_atom_Å": {"As": [2.45, 2.45, 2.46, 2.45]}, "by_charge": {"0": {"no_atom_moved_in_this_functional": true, "nearest_atoms_Å": {"As": [2.6, 2.6, 2.6, 2.6]}, "guest_off_its_site_Å": 0.01, "largest_move_of_a_host_atom_Å": 0.15, "the_cell's_moment_μB": 0, "highest_filled_orbital": {"eV": -0.1, "percent_on_the_guest": 2}, "lowest_empty_orbital": {"eV": 2.12, "percent_on_the_guest": 1}}}}, "HSE06": {"moments_and_shares": "Hirshfeld's and Voronoi's, in our DFT code", "nearest_atoms_of_the_replaced_atom_Å": {"As": [2.45, 2.45, 2.46, 2.45]}, "by_charge": {"0": {"nearest_atoms_Å": {"As": [2.58, 2.58, 2.59, 2.59]}, "guest_off_its_site_Å": 0.01, "largest_move_of_a_host_atom_Å": 0.14, "the_cell's_moment_μB": 0, "highest_filled_orbital": {"eV": -0.14, "percent_on_the_guest": 2}, "lowest_empty_orbital": {"eV": 2.48, "percent_on_the_guest": 2}}}}, "DD-RSH-CAM": {"moments_and_shares": "Hirshfeld's and Voronoi's, in our DFT code", "nearest_atoms_of_the_replaced_atom_Å": {"As": [2.45, 2.45, 2.45, 2.45]}, "by_charge": {"0": {"no_atom_moved_in_this_functional": true, "nearest_atoms_Å": {"As": [2.59, 2.6, 2.6, 2.6]}, "guest_off_its_site_Å": 0.01, "largest_move_of_a_host_atom_Å": 0.15, "the_cell's_moment_μB": 0, "highest_filled_orbital": {"eV": -0.14, "percent_on_the_guest": 2}, "lowest_empty_orbital": {"eV": 2.55, "percent_on_the_guest": 2}}}}}, "structure": {"host": {"relaxed_in": "r²SCAN", "relaxed_by": "our DFT code", "cell": {"a": 4.014, "c": 5.669}, "sites": [["Ga", "1a", 0, 0, 0], ["Al", "1c", 0.5, 0.5, 0.5], ["As", "2g", 0, 0.5, 0.2507]], "starting_structure": "an ordered model of a disordered alloy, made by putting other elements into a structure from the Materials Project or the Crystallography Open Database and relaxing it with the learned potential PET-OMat"}, "defect_in_r²SCAN": {"supercell_vectors_Å": [[-4.014, -8.028, -5.669], [4.014, -8.028, 5.669], [-8.028, 4.014, 5.669]], "the_16_nearest_atoms_from_the_guest_by_charge_Å": {"0": [["As", 0.01, 2.11, 1.51], ["As", 0.0, -2.11, 1.52], ["As", -2.12, -0.01, -1.5], ["As", 2.13, 0.0, -1.5], ["Al", -0.01, 4.02, 0.01], ["Al", 0.01, -4.02, 0.01], ["Al", 4.04, 0.01, 0.02], ["Al", -4.04, -0.01, -0.01], ["Ga", -2.03, 2.02, -2.86], ["Ga", 2.03, -2.03, -2.86], ["Ga", 2.02, 2.03, -2.87], ["Ga", -2.02, 2.03, 2.87], ["Ga", 2.03, -2.02, 2.87], ["Ga", -2.03, -2.03, -2.87], ["Ga", -2.03, -2.02, 2.88], ["Ga", 2.03, 2.03, 2.88]]}}}, "notes": {"on all the methods": ["Charges from +2 to −2 were calculated, in a supercell of 48 atoms whose images lie 10.6 Å apart. There, at one mean-value k-point, away from Γ, VASP relaxed 20 defect structures with PBEsol, and then, with r²SCAN, the best at each charge that the defect held. A relaxation stops, often at its first step in the second functional, once it is predicted to gain under 4 meV more in the first or 8 meV in the second (16 after its first step), and that gain is counted. One that runs out of steps may have up to 50 meV left. The size correction (after Kumagai and Oba) uses a static permittivity of 11.8. Of the structures in PBEsol, 4 began from random distortions, at a charge of 0. Where PBEsol left other forms near the best there, the lowest few were relaxed in r²SCAN too. That stage found no clearly lower state that is counted.", "An electron that might trap itself beside it wasn't sought.", "Only the nearest neighbours are listed, so longer bonds may be left out.", "Every value leaves out spin–orbit coupling, which in r²SCAN narrows the host's gap by 0.10 eV (7%).", "The host was relaxed with its symmetry kept. On a coarser k-mesh that both codes took, VASP's gap with the supercell's PAW files differs from our DFT code's in HSE06 by −0.003 eV (−0.2%), and in DD-RSH-CAM by −0.003 eV (−0.2%).", "DD-RSH-CAM's share of exact exchange comes from the electronic permittivity in r²SCAN, and wasn't made self-consistent. Fitted to the screening in the random-phase approximation on r²SCAN's bands, its inverse range is 1.20 Å⁻¹.", "The search can still miss a lower structure. In 91 settled defects of a random sample, twelve further random starting structures at each charge that they held lowered the least energy at some Fermi level by over 0.1 eV in 11, in r²SCAN's first supercell. The median of those falls was 0.4 eV (17% of the gap), and the largest 1.9 eV. Counting unstable charges too, 27 of 424 states fell by over 0.1 eV. This record's values include no such further random structures.", "To scale any error here, 0.1 eV is 5.4% of this crystal's gap in HSE06. The tests and other runs of ours that the methods' notes cite mostly used earlier builds of the programs."], "on r²SCAN": ["Aligned by the mean electrostatic potential, HSE06's valence-band top lies 0.20 eV below r²SCAN's, and its conduction-band bottom 0.19 eV above r²SCAN's, whose gap is 1.45 eV with the supercell's settings. Unless it is said below, a deep level stays put while those edges move, so its depth changes by that edge's shift.", "With r²SCAN, VASP also relaxed the states that are stable or nearly so in a larger supercell, of 96 atoms whose images lie 13.9 Å apart, and corrected them likewise. That changed their energies by −0.01 eV at 0. In that cell they and the perfect crystal were last relaxed with four k-points in place of one, which by itself changed their energies by up to 0.01 eV. The results include those changes, while the structures are the first cell's. Any other charge takes the change of the nearest one that was repeated. Counting from the valence-band top, the first cell alone gave no level in the gap.", "The defect is neutral at every Fermi level, with no level in the gap.", "At a charge of 0, it has 4 As at 2.60 Å, where Al had 4 As at 2.45 Å.", "These energies put the crystal 4 meV per atom above its competing phases of other formulas, which is within the functional's error, so it is taken as level with them, which narrows the chemical potentials' range or fixes them.", "The chemical potentials rest on energies at 0 K in r²SCAN, by our DFT code, of the elements, the host and any competing phases, each relaxed within its symmetry and searched for lower magnetic states in small cells. Those phases were picked from lists of known and predicted crystals by earlier calculations and learned potentials' estimates, so one may have been missed. Unmeasured cells that seem to be only the host with a little of the guest weren't counted.", "The formation energy depends only on the difference between the two chemical potentials, and other pairs may give the same."], "on HSE06": ["Our DFT code then relaxed the perfect cell and one of the defect's structures in HSE06, on the same lattice. The perfect cell's atoms hardly moved. The valence-band top and the gap of 1.85 eV are HSE06's by our DFT code for the crystal's own cell, whose atoms were relaxed likewise, but on a k-mesh and with its symmetry kept. That hardly changed the gap.", "At each structure's end our DFT code searched for a lower electronic state, with the net spin free. The atoms were held in that search, so it can miss a state that is lower only once they have moved. For the states that count it found none more than 0.03 eV lower.", "With r²SCAN, VASP also relaxed the states that are stable or nearly so in a larger supercell, of 96 atoms whose images lie 13.9 Å apart, and corrected them likewise. That changed their energies by −0.01 eV at 0. In that cell they and the perfect crystal were last relaxed with four k-points in place of one, which by itself changed their energies by up to 0.01 eV. HSE06 wasn't run in that cell, and its energies at those charges are given the same changes. Any other charge takes the change of the nearest one that was repeated.", "The defect is neutral at every Fermi level, with no level found in the gap. No positive state was found to be stable in the gap. No negative state was found to be stable in the gap.", "Counting from the valence-band top, the study from r²SCAN's energies, in the same gap, has no level in the gap.", "At a charge of 0, it has 4 As at 2.58 Å, where Al had 4 As at 2.45 Å.", "The defect's own relaxation in HSE06 gained 0.00 eV at 0."], "on DD-RSH-CAM": ["Our DFT code then relaxed the perfect cell and one of the defect's structures in DD-RSH-CAM, on the same lattice. The perfect cell's atoms moved by up to 0.01 Å, which gained 0.01 eV, and the defect's structures were given the same moves beforehand. The valence-band top and the gap of 2.01 eV are DD-RSH-CAM's by our DFT code for the crystal's own cell, whose atoms were relaxed likewise, but on a k-mesh and with its symmetry kept. That narrowed the gap by 0.01 eV. DD-RSH-CAM's share of exact exchange falls from 100% at short range to 10% at long range, which is the inverse of the crystal's electronic permittivity, and is half way between at 0.4 Å.", "At each structure's end our DFT code searched for a lower electronic state, with the net spin free. The atoms were held in that search, so it can miss a state that is lower only once they have moved. For the states that count it found none more than 0.03 eV lower.", "With r²SCAN, VASP also relaxed the states that are stable or nearly so in a larger supercell, of 96 atoms whose images lie 13.9 Å apart, and corrected them likewise. That changed their energies by −0.01 eV at 0. In that cell they and the perfect crystal were last relaxed with four k-points in place of one, which by itself changed their energies by up to 0.01 eV. DD-RSH-CAM wasn't run in that cell, and its energies at those charges are given the same changes. Any other charge takes the change of the nearest one that was repeated.", "The defect is neutral at every Fermi level, with no level found in the gap. No positive state was found to be stable in the gap. No negative state was found to be stable in the gap.", "Counting from the valence-band top, the study from r²SCAN's energies, in HSE06's gap of 1.8 eV, has no level in the gap.", "At a charge of 0, it has 4 As at 2.60 Å, where Al had 4 As at 2.45 Å.", "The defect's own relaxation in DD-RSH-CAM gained 0.00 eV at 0."]}, "run_times": ["HSE06 single point, with a search for lower states, in our DFT code (48 atoms): 100 s on 8 vCPUs (AMD EPYC).", "HSE06 relaxation, with a search for lower states, in our DFT code, 2 runs (48 atoms): 65 to 180 s each on 8 vCPUs (AMD EPYC).", "HSE06 band edges of the host in our DFT code (4 atoms): 5 s on 16 vCPUs (AMD EPYC).", "HSE06 relaxation of the host's own cell in our DFT code (4 atoms): 9 s on 8 vCPUs (AMD EPYC).", "HSE06 band edges of the host in our DFT code (4 atoms): 15 s on 8 vCPUs (Intel Xeon).", "DD-RSH-CAM single point, with a search for lower states, in our DFT code (48 atoms): 183 s on 8 vCPUs (AMD EPYC).", "DD-RSH-CAM relaxation, with a search for lower states, in our DFT code, 2 runs (48 atoms): 120 to 263 s each on 8 vCPUs (AMD EPYC, Intel Xeon).", "DD-RSH-CAM band edges of the host in our DFT code (4 atoms): 6 s on 16 vCPUs (AMD EPYC).", "DD-RSH-CAM relaxation of the host's own cell in our DFT code (4 atoms): 11 s on 8 vCPUs (AMD EPYC).", "DD-RSH-CAM band edges of the host in our DFT code (4 atoms): 22 s on 8 vCPUs (Intel Xeon).", "HSE06 single point of a reference in our DFT code, 2 runs (1 atoms): 11 to 15 s each on 8 vCPUs (AMD EPYC).", "r²SCAN single point, with a search for lower states, in our DFT code, 2 runs (48 atoms): 27 to 213 s each on 8 vCPUs (AMD EPYC, Intel Xeon).", "r²SCAN single point of a reference in our DFT code, 2 runs (1 atoms): 2 to 3 s each on 8 vCPUs (AMD EPYC)."]}